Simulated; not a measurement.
{"material": "amorphous Si₇₇K₁₄Mg₉ oxide", "nominal_atomic_percent": {"K": 5.19, "Mg": 3.33, "O": 62.96, "Si": 28.52}, "how_its_cells_were_made": "The learned potential PET-MAD-S 1.6 cooled 6 melts of about 101 atoms (starting temperature 3900 to 4500 K) at 86 to 99 K/ps, with its pressure corrected to DFT's, to 45% of their starting temperature, and then to 300 K in a few ps. VASP, in r²SCAN+rVV10 without spin, then relaxed each glass's atoms and volume at 0 K. Springs kept the hot anions from pairing. So fast a quench leaves more disorder than a real glass has, and the composition may really crystallise or unmix.", "cell": "Number 3 of 6. One cell's values scatter about the glass's.", "atoms_in_the_cell": {"K": 6, "Mg": 3, "O": 64, "Si": 29}, "structure": {"method": "A learned potential's quench, last relaxed in r²SCAN+rVV10 by our DFT code.", "cubic_cell_side_angstrom": 11.416, "positions_angstrom": {"K": [[6.19, 10.75, 1.04], [8.97, 7.39, 2.08], [10.2, 4.37, 10.26], [2.96, 9.58, 9.19], [1.2, 1.29, 0.85], [6.15, 4.61, 6.21]], "Mg": [[0.01, 6.46, 6.95], [3.39, 6.54, 7.23], [9.12, 3.01, 2.07]], "O": [[0.11, 10.36, 10.6], [5.33, 7.3, 1.22], [8.84, 8.74, 4.58], [8.73, 1.96, 3.81], [4.09, 9.38, 0.04], [2.76, 6.46, 9.22], [9.91, 0.78, 1.19], [8.59, 4.83, 2.61], [2.58, 1.08, 6.56], [1.77, 3.35, 2.52], [7.49, 7.02, 11.18], [8.79, 10.54, 2.85], [0.8, 2.74, 7.7], [5.02, 2.64, 10.6], [2.31, 6.86, 4.17], [7.53, 6.97, 6.03], [1.75, 7.54, 6.65], [7.3, 0.32, 8.31], [10.53, 1.39, 10.16], [9.72, 10.78, 8.73], [1.12, 5.88, 11.16], [0.14, 7.99, 0.95], [5.48, 2.2, 8.0], [10.81, 4.12, 3.71], [4.88, 7.03, 4.2], [10.03, 7.73, 6.75], [0.82, 8.17, 9.95], [7.43, 2.14, 6.3], [6.01, 4.77, 0.61], [0.96, 0.28, 8.56], [4.18, 9.09, 2.65], [0.04, 10.58, 2.48], [0.72, 5.76, 2.24], [5.63, 0.12, 6.38], [5.18, 6.37, 10.16], [0.88, 9.04, 4.49], [3.64, 5.27, 5.84], [4.16, 4.32, 8.75], [11.24, 4.73, 6.23], [5.87, 9.53, 4.56], [9.75, 9.56, 0.64], [10.06, 2.29, 6.21], [3.41, 8.98, 5.21], [1.64, 0.17, 4.26], [3.53, 4.65, 11.25], [7.64, 7.2, 8.6], [10.49, 10.87, 4.87], [2.71, 7.35, 1.27], [0.23, 5.82, 8.71], [3.01, 1.89, 9.01], [1.02, 2.59, 5.14], [9.63, 6.41, 4.46], [7.6, 9.44, 9.81], [5.22, 7.08, 7.42], [9.75, 7.93, 10.22], [8.53, 2.75, 0.18], [8.18, 0.3, 10.71], [6.74, 9.23, 7.07], [4.26, 2.87, 1.69], [8.56, 4.16, 5.21], [3.85, 4.78, 3.3], [3.4, 2.16, 4.14], [7.89, 10.97, 5.39], [10.97, 3.44, 1.22]], "Si": [[6.04, 6.35, 0.13], [0.44, 10.53, 4.06], [6.5, 10.26, 5.85], [1.82, 1.54, 7.93], [6.5, 1.21, 7.22], [3.88, 5.47, 9.88], [9.25, 1.41, 11.23], [8.2, 10.87, 9.32], [9.02, 10.33, 4.46], [8.16, 7.91, 9.94], [6.71, 7.6, 7.3], [8.72, 2.52, 5.3], [4.77, 3.72, 0.4], [1.12, 6.61, 9.71], [3.31, 3.3, 2.97], [0.01, 3.2, 6.29], [9.05, 7.45, 5.57], [9.98, 10.68, 1.76], [2.18, 1.51, 5.03], [10.97, 8.79, 11.01], [4.59, 8.63, 4.15], [4.02, 8.33, 1.2], [1.21, 6.78, 1.1], [3.65, 5.94, 4.41], [4.41, 2.73, 9.08], [2.01, 8.11, 5.17], [9.37, 4.89, 4.0], [0.34, 4.18, 2.38], [11.04, 11.4, 9.46]]}}, "density": {"method": "The volume that VASP's r²SCAN+rVV10 gave after the learned potential's quench.", "known_error": "It was 4% from the measured density (root mean square) in 45 oxide glasses and dense films.", "g_per_cm3": 2.4}, "thermal_conductivity": {"method": "Calculated by the harmonic theory of Allen and Feldman, in r²SCAN+rVV10 without spin, by our plane-wave PAW DFT code. That relaxed the cell's atoms again at its volume, to 0.003 eV/Å, and found its force constants by perturbation theory, at 500 eV and Γ. They were interpolated to 4×4×4 wavevectors, with the long-ranged forces of the Born charges. A mode's diffusivity sums its couplings to the others by the heat flux, and we gave that sum's delta function a Gaussian's standard deviation of 1.4 meV, which is four spacings of the lower half of the modes. The modes have Bose–Einstein statistics, and the structure is frozen at every temperature. Anharmonicity, the long free paths of sound waves, any electrons' heat and a film's interfaces are left out.", "known_error": "It usually reads low, and it failed its check on films. For about 55 bulk oxide glasses at room temperature, it gave a median 0.8 of the measured value, and 0.65 to 1.1 for eight in ten. About a quarter of those were measured as diffusivities, which we multiplied by our own heat capacities. For 19 oxide and nitride films the median was 0.8 too, but that range was 0.5 to 1.6, and it predicted the changes between one laboratory's films no better than assuming none. In–Zn and In–Ga–Zn oxides read 0.45 to 0.75, and no oxide of Hf or Zr could be checked. Other temperatures are nearly unchecked, and the cold values can be much lower still, as Si₃N₄'s was at 100 K.", "at_300_k_w_per_m_k": 0.779, "along_x_y_and_z_at_300_k_w_per_m_k": [0.792, 0.753, 0.793], "by_temperature_w_per_m_k": {"100 K": 0.385, "150 K": 0.536, "200 K": 0.642, "250 K": 0.72, "300 K": 0.779, "400 K": 0.861, "500 K": 0.913, "600 K": 0.948}}, "dielectric_response": {"method": "Perturbation theory in r²SCAN+rVV10 by our DFT code, on a shifted 2×2×2 mesh, with the ions' part from the harmonic modes at Γ. One soft mode can dominate that part in a cell.", "known_error": "These weren't themselves checked against measurements. In 356 oxide cells both constants were a median 2% above those of a method in VASP, whose static constant erred by about 25% against measured oxides. That one was 1.6 to 1.8 times too high for five of nine films with much La or Zr, and only 0.4 to 0.6 of the four highest measured constants, those of Nb₂O₅, SrTa₂O₆, LaLuO₃ and a bismuth borate.", "electronic_dielectric_constant": 2.25, "static_dielectric_constant": 6.3, "mean_born_charges_e": {"K": 1.19, "Mg": 1.91, "O": -1.61, "Si": 3.11}}, "run_times": ["r²SCAN+rVV10 relaxation, perturbation theory with a field and Allen–Feldman sums in our DFT code (102 atoms): 473 s on 16 vCPUs (AMD EPYC)."]}